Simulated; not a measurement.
{"formula": "ScHf4Co5", "space_group": "P4/mmm", "property": "magnetocrystalline anisotropy and orbital moments", "method": {"name": "r²SCAN with spin–orbit coupling, in the projected form, by second variation, summed by tetrahedra", "program": "dft", "known_error": "On 20 ferromagnetic metals in our tests, given their measured structures and orders, it had the measured easy direction for 16 and the anisotropy constant within a factor of two for 10, but another order can reverse its sign. r²SCAN has no unique form for spins that can tilt. On 60 random magnets with small cells, in the DFT code but with smearing, older PAW data and coarser k-meshes, the spin–orbit part in its multicollinear form, which we trust less, differed from the projected form's by a median of 21%, and had the other sign for 6. In the projected form, second variation came within 10% of self-consistent runs for 56 of the 58 of those that had both."}, "notes": ["The anisotropy field is 2K/M, the magnetic hardness is √(K/μ₀M²), and the bound on the energy product is for a coercivity as large as that field.", "With so heavy an element, second variation can be a third off a self-consistent result.", "The anisotropy is for 0 K, and includes the dipolar energy. We haven't tested the orbital moments against measurements.", "An element's sites are numbered as they come in the structure.", "The remaining notes are on the crystal's structure and ground state.", "r²SCAN puts the magnetic metals Cr, Fe and Co too low in energy beside many of their compounds, so one that has been made can seem unstable, most of all where that element is among its competing phases.", "r²SCAN can give a metal moments that are too large, or that the real one lacks, and can choose the wrong order."], "values": {"anisotropy_constant_MJ_per_m3": 1.28, "anisotropy_energy_meV_per_magnetic_atom": 0.25, "easy_axis": "c", "direction_is_clear_of_the_k_point_error": true, "anisotropy_field_T": 11, "magnetic_hardness_parameter": 4.25, "bound_on_the_energy_product_kJ_per_m3": 18, "spin_magnetisation_T": 0.3, "orbital_moments_μB": {"spins along c": {"Sc": 0.001, "Hf1": -0.023, "Hf2": -0.015, "Co1": 0.066, "Co2": 0.054, "Co3": 0.065}, "spins along a": {"Sc": -0.007, "Hf1": -0.016, "Hf2": -0.017, "Co1": 0.066, "Co2": 0.052, "Co3": 0.065}}}, "structure": {"cell": {"a": 3.167, "c": 15.832}, "sites": [["Sc", "1a", 0, 0, 0], ["Hf", "2g", 0, 0, 0.1988], ["Hf", "2g", 0, 0, 0.3997], ["Co", "1d", 0.5, 0.5, 0.5], ["Co", "2h", 0.5, 0.5, 0.105], ["Co", "2h", 0.5, 0.5, 0.3011]], "relaxed_in": "r²SCAN", "starting_structure": "a calculated one from the Alexandria database"}, "ground_state": {"method": "r²SCAN", "program": "dft", "energy_above_hull_meV_per_atom": 3, "magnetic_order": "ferromagnetic"}, "notes_on_the_results": {"notes": ["Spin–orbit coupling is added to the collinear state by second variation. In r²SCAN the spin moments within atomic spheres are Sc −0.28, Hf1 −0.22, Hf2 −0.20, Co1 1.43, Co2 1.32, Co3 1.41 μB.", "The easy axis is c. Spins at right angles to it, along a, cost 0.253 meV per magnetic atom more, so K = 1.28 MJ/m³, to within about 0.10 from the k-points and how they are summed.", "In meV per magnetic atom, the energy along a less that along c is made of +0.231 from spin–orbit coupling in second variation with smearing, +0.022 from removing the smearing and +0.000 from the dipolar fields between the atoms (without a sample's shape). Half the change in each element's spin–orbit energy is Sc −0.005, Hf +0.204, Co −0.007. That splits what two elements cause together equally between them, and would add up to the first part if second order were exact.", "Orbital moments are means over a site's atoms, projected on orthogonalised (Löwdin) atomic orbitals, in second variation, and positive where parallel to the atom's spin.", "The dipolar part is summed over the spin density of the run without spin–orbit coupling. It leaves out each atom's field on itself, taking an atom to be all the points that lie nearest to it.", "In its projected form, r²SCAN sees the spin density only along the direction that is being tested, so a tilt of the spins away from that direction has no exchange field.", "The finest k-mesh has 7,776 points. The directions' energies are summed on it by tetrahedra, which have no smearing but converge more slowly with the k-mesh. The density, the spin and orbital moments and the elements' shares have a Gaussian smearing of 0.1 eV. The PAW data and the cutoff, of 561 eV, are the defaults of the DFT code."]}, "run_times": {"this_property": ["r²SCAN single point (10 atoms, 288 k-points, spin-polarised): 28 s on 8 vCPUs (Intel Xeon).", "NumPy and SciPy, dipolar sum over the spin density: 4 s on 8 vCPUs (Intel Xeon).", "r²SCAN single point with force-theorem magnetic anisotropy, continued from the converged state, 2 runs (10 atoms, 288 k-points, spin-polarised): 3.5 min (2,304-point k-mesh for the non-self-consistent bands) and 8.2 min (7,776-point k-mesh for the non-self-consistent bands) on 8 vCPUs (Intel Xeon).", "Together these used 98 vCPU-minutes."]}}